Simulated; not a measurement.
{"formula": "Co3Ni8", "space_group": "C2/m", "property": "surface energy and work function", "of": {"face": "(0 1 0)", "termination": "Co3Ni8, with Co3Ni8 at 1.73 Å beneath it as cut"}, "method": {"name": "r²SCAN on a slab", "program": "dft", "known_error": "In our r²SCAN tests on four faces of Fe and Ni, work functions were 0.25 to 1.0 eV too low, and Fe's mean surface energy matched measurement; other magnets' are untested."}, "notes": ["The slab was started in the crystal's magnetic order, and no other was tried at the face.", "The surface stress is rough: in our test on one face of a metal, it went from 0.8 to 1.9 N/m with the mesh and the thickness.", "The moments are sizes, for each element's outermost atoms, however deep those lie. Each is within a sphere whose radius is about 0.4 of its atom's shortest bond, so a change in that bond at the face changes the value by that alone.", "The cut breaks 35.8 Ni–Ni (2.43 to 2.49 Å), 23.9 Co–Ni (2.45 to 2.48 Å) and 6.0 Co–Co (2.44 Å) bonds per nm², for the two new faces together.", "The slab is bare and stoichiometric. A learned potential (PET-OMat) chose its cut and starting positions, from which r²SCAN relaxed it. A reconstruction may have been missed, and no other thickness was tried.", "The remaining notes are on the crystal's structure and ground state.", "r²SCAN puts the magnetic metals Cr, Fe and Co too low in energy beside many of their compounds, so one that has been made can seem unstable, most of all where that element is among its competing phases.", "r²SCAN can give a metal moments that are too large, or that the real one lacks, and can choose the wrong order."], "values": {"surface_energy_J_per_m2": 2.55, "work_function_eV": 4.79, "tensile_surface_stress_averaged_over_directions_N_per_m": 2.3, "outer_atoms_move_out_from_slab_middle_A": {"Ni": -0.05, "Co": -0.01}, "moment_within_spheres_of_topmost_atoms_μB": {"Ni": 0.85, "Co": 2.14}, "their_moment_within_spheres_in_the_crystal_μB": {"Ni": 0.79, "Co": 2.0}}, "structure": {"cell": {"a": 7.864, "b": 3.468, "c": 8.802, "beta": 104.37}, "sites": [["Co", "2a", 0, 0, 0], ["Co", "4i", 0.4572, 0, 0.1813], ["Ni", "4i", 0.0874, 0, 0.6361], ["Ni", "4i", 0.1833, 0, 0.2708], ["Ni", "4i", 0.2717, 0, 0.9096], ["Ni", "4i", 0.3621, 0, 0.5464]], "relaxed_in": "r²SCAN", "starting_structure": "a calculated one from the Alexandria database", "slab": {"atoms": 66, "thickness_A": 10.4, "surface_cell": {"a": 7.86, "b": 8.8, "gamma": 104.4}}}, "ground_state": {"method": "r²SCAN", "program": "dft", "energy_above_hull_meV_per_atom": 10, "magnetic_order": "ferromagnetic"}, "run_times": {"this_property": ["The learned potential PET-OMat, first guess at the structure, which DFT may not use (11 atoms): 7 s on 4 vCPUs (AMD EPYC).", "The learned potential PET-OMat, screening and relaxations of candidate slabs, 3 runs (at most 96 atoms): from 27 s (1 face) to 4.8 min (17 faces) on 16 vCPUs (AMD EPYC), summing to 5.7 min.", "r²SCAN relaxation in a fixed cell, 2 runs (66 atoms, spin-polarised, cell with vacuum, 4 steps): 6.7 min (27 k-points) and 7.7 min (30 k-points) on 16 vCPUs.", "r²SCAN relaxation in a fixed cell (66 atoms, 25 k-points, spin-polarised, cell with vacuum, 4 steps): 11 s on one H100 GPU.", "r²SCAN single point, 3 runs (spin-polarised): from 2.6 min (11 atoms, 1,716 k-points) to 6.8 min (66 atoms, 49 k-points, cell with vacuum) on 16 vCPUs, summing to 16 min.", "r²SCAN single point, 2 runs (spin-polarised): 10 s (11 atoms, 1,862 k-points) and 15 s (66 atoms, 63 k-points, cell with vacuum) on one H100 GPU.", "r²SCAN single point (11 atoms, 2,079 k-points, spin-polarised): 5.2 min on 4 vCPUs (Intel Xeon 6975P-C).", "Together these used 9.9 vCPU-hours and 36 s of an H100.", "These runs were for 3 cuts of its faces together."]}}